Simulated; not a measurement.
{"formula": "NiRu4Ir4", "space_group": "I4/mmm", "property": "optical response and colour of a metal", "method": {"name": "r²SCAN", "program": "dft", "known_error": "In our tests on 21 metals, its reflectance near 633 nm missed the measured one by 4 percentage points in the median, but by 19 to 28 in copper, TiN and AuAl₂, and in an earlier test by 38 in VN."}, "notes": ["The spectrum is that of independent particles, without local fields or spin–orbit coupling. The free electrons' damping isn't calculated, but taken as 0.1 eV. The transitions between bands are smeared by 0.1 eV, and their lifetimes, which would smooth peaks and dips, are left out.", "A reflectance is a flat surface's at normal incidence, and the colour is that of its mirror reflection in daylight. They and ε are means over polarisations. The film is free-standing and has that mean ε, and the sunlight is AM1.5G. The sphere is far smaller than the wavelength, and a value for a range is a mean over photon energy.", "The lowest plasmon is taken as the first energy at which ε₁ rises through zero with an ε₂ under 2, or under 5 if that zero is sharp."], "values": {"unscreened_plasma_energy_of_free_electrons_eV": 5.38, "least_unscreened_plasma_energy_over_polarisations_eV": 5.0, "polarisation_of_plasmon_and_onset": "along c", "lowest_plasmon_eV": null, "interband_onset_eV": null, "reflectance_percent": {"450 nm": 73, "550 nm": 76, "633 nm": 78, "650 nm": 78}, "permittivity_at_633_nm": {"ε1": -30, "ε2": 40}, "interband_ε2": {"0.5 eV": 264, "0.75 eV": 153, "1 eV": 109, "1.25 eV": 75, "1.5 eV": 59, "2 eV": 39, "3 eV": 22, "5 eV": 5.8}, "plasmonic_quality_−ε1/ε2_at_633_nm": 0.74, "colour_CIELAB": {"L*": 90, "a*": 0, "b*": 2, "C*": 2}, "sunlight_absorbed_by_an_opaque_piece_percent": 21, "daylight_through_a_10_nm_film_percent": 9, "width_of_hyperbolic_range_eV": 0.0, "absorption_of_a_small_sphere_in_water_um2_per_um3": {"400 to 700 nm": 6.6, "700 to 1350 nm": 1.6}, "mean_interband_ε2_from_800_to_2500_nm": 119}, "structure": {"cell": {"a": 8.04, "c": 3.774}, "sites": [["Ni", "2a", 0, 0, 0], ["Ru", "8i", 0.3391, 0, 0], ["Ir", "8h", 0.3325, 0.3325, 0]], "relaxed_in": "r²SCAN", "starting_structure": "a calculated one from the Alexandria database"}, "ground_state": {"method": "r²SCAN", "program": "dft", "energy_above_hull_meV_per_atom": 47, "magnetic_order": "none"}, "notes_on_the_results": {"notes": ["The free electrons' plasma energy is 5.38 eV (5.0 across c and 6.1 along c). The plasmon is given for light polarised along c, where the crystal conducts best. That polarisation's ε₁ first rises through zero at 9.34 eV, but with an ε₂ of 2.5 that is too damped to count as a plasmon. With such a loss a zero counts only if its width is under a fifth of its energy, and this one's width is 4.08 eV. That polarisation has no plasmon up to 24 eV.", "For light polarised along c, the ε₂ of the transitions between bands is already over 1 at 0.3 eV, the lowest energy that is looked at, so no onset is given.", "The absorption of a small sphere of it in water has no strong, clear peak between 0.5 and 5 eV, but rises to 42 μm² per μm³ by 5 eV. The sphere's plasmon needs ε₁ near −3.5 and a small ε₂."]}, "run_times": {"this_property": ["r²SCAN single point with independent-particle optics (9 atoms, 648 k-points, 160 bands, k·p interpolation between the k-points): 3.5 min on 4 vCPUs (Intel Xeon)."]}}